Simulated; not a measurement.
{"formula": "RbYCuCl5", "space_group": "C2/c", "property": "relaxed structure and formation energy", "method": {"name": "r²SCAN+rVV10", "program": "dft"}, "notes": ["A learned potential took the relaxation's first steps, and DFT finished it. No distortion of lower symmetry was looked for, except any that an order of spins or orbitals brings, so the crystal may be unstable against one.", "The hull is built from a list of measured and predicted phases of these elements, in the same method. Most of those were relaxed by a learned potential and then loosely by DFT, which in a few left the potential's cell as it was.", "In our tests the cohesive energies of 22 transition metals missed by 0.4 eV per atom on average, and a compound carries its elements' errors in proportion.", "A label such as Cl1 counts that element's sites, in the structure's order.", "Our list of phases has no other structure of this formula, so none was compared.", "r²SCAN binds monovalent Cu in halides too weakly against divalent Cu and the metal, by 0.3 to 0.5 eV for each Cu atom in our tests against measurement. So it makes the real CuCl, CuBr and CuI unstable, and halides with less Cu too stable.", "r²SCAN+rVV10 puts Cu's and Ag's filled d levels too high, so such a compound's gap is typically 1 to 2 eV too narrow, and can close."], "structure": {"cell": {"a": 8.603, "b": 11.575, "c": 9.736, "beta": 111.14}, "sites": [["Rb", "4e", 0, 0.3579, 0.25], ["Y", "4a", 0, 0, 0], ["Cu", "4e", 0, 0.6876, 0.25], ["Cl", "4e", 0, 0.0833, 0.25], ["Cl", "8f", 0.1125, 0.2046, 0.61], ["Cl", "8f", 0.1927, 0.4225, 0.9369]], "relaxed_in": "r²SCAN+rVV10", "before_relaxation": {"source": "a calculated one from the Alexandria database", "space_group": "C2/c", "cell": {"a": 8.869, "b": 11.939, "c": 10.019, "beta": 112.88}, "sites": [["Rb", "4e", 0, 0.3475, 0.25], ["Y", "4a", 0, 0, 0], ["Cu", "4e", 0, 0.6899, 0.25], ["Cl", "4e", 0, 0.0751, 0.25], ["Cl", "8f", 0.1012, 0.2025, 0.6083], ["Cl", "8f", 0.1934, 0.4298, 0.9216]]}}, "values": {"formation_energy_eV_per_atom": -2.076, "energy_above_hull_meV_per_atom": 55, "cohesive_energy_eV_per_atom": 4.06, "band_gap_eV": 2.44, "gap_is_direct": true, "least_direct_gap_eV": 2.44, "density_g_per_cm3": 3.05, "volume_Å3_per_atom": 28.26, "magnetic_order": "none", "dimensions_of_bonding": 3, "is_polar": false, "nearest_neighbours_Å": {"Cu–Cl": 2.3, "Y–Cl": 2.62, "Rb–Cl": 3.18}, "neighbours": {"Rb": "9 Cl (5 at 3.18 to 3.22 and 4 at 3.73 to 4.03 Å) and 1 Cu at 3.82 Å", "Y": "6 Cl (2 at 2.62, 2 at 2.63 and 2 at 2.65 Å) [YCl₆ octahedron, angles 86 to 94°]", "Cu": "4 Cl (2 at 2.30 and 2 at 2.35 Å) [CuCl₄ tetrahedron, angles 100 to 115°]", "Cl1": "2 Y at 2.62 Å (137° apart) and 1 Rb at 3.18 Å", "Cl2": "1 Cu at 2.30 Å, 1 Y at 2.63 Å and 2 Rb at 3.20 and 3.73 Å", "Cl3": "1 Cu at 2.35 Å, 1 Y at 2.65 Å and 2 Rb at 3.22 and 4.03 Å"}, "lowest_mixture_of_other_formulas": [{"formula": "RbY2Cl7", "space_group": "Pnma", "share_of_atoms": 0.417, "formation_energy_eV_per_atom": -2.672, "structure_is_from": "the Materials Project"}, {"formula": "Rb2YCl5", "space_group": "Pnma", "share_of_atoms": 0.333, "formation_energy_eV_per_atom": -2.575, "structure_is_from": "Alexandria"}, {"formula": "Cu3Cl4", "space_group": "I-42m", "share_of_atoms": 0.219, "formation_energy_eV_per_atom": -0.725, "structure_is_from": "OQMD"}, {"formula": "Cu", "share_of_atoms": 0.031}], "energy_above_that_mixture_meV_per_atom": 55}, "notes_on_the_results": {"notes": ["Through its 6 Cl, Y shares corners with 2 Y (Y–Cl–Y 137°) and 4 Cu. Through its 4 Cl, Cu shares corners with 4 Y. That count leaves out Rb.", "The formation energy is relative to bcc Rb, hcp Y (ferromagnetic in r²SCAN+rVV10, unlike the real metal; the moments lower that metal by about 40 meV per Y atom), fcc Cu and Cl₂ molecules.", "No moments survive from a start with parallel spins.", "The band gap is direct, at Γ."], "on_the_method": {"known_error": "On compounds with a large volume per atom in our tests, it missed measured formation enthalpies by 0.06 eV per atom and volumes by 1.7% on average. Its competing phases and elements may have used any of our builds. Put on one zero, their energies agreed within 0.13 meV per atom in nine of ten, but about one magnetic run in fifty ended in another state."}}, "run_times": {"relaxation_and_ground_state": ["The learned potential PET-MAD, first guess at the structure, which DFT may not use (16 atoms): 16 s on 4 vCPUs (AMD EPYC).", "r²SCAN+rVV10 single point, 2 runs (16 atoms): 10 s (100 k-points) and 14 s (3×3×3 k-mesh, spin-polarised) on 16 vCPUs (Intel Xeon).", "r²SCAN+rVV10 relaxation (16 atoms, 3×3×3 k-mesh, 6 steps): 9 s on 16 vCPUs (AMD EPYC).", "r²SCAN+rVV10 single point with band energies, 2 runs (16 atoms, 24 k-points): 9 s (bands at 13 k-points) and 10 s (bands at 55 k-points) on 16 vCPUs (Intel Xeon).", "Together these used 15 vCPU-minutes."]}}